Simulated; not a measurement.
{"formula": "CdSiP2", "space_group": "I-42d", "property": "Seebeck coefficient against doping and temperature", "of": {"carriers": "holes"}, "method": {"name": "Boltzmann equation at a constant relaxation time, on HSE06's bands with spin–orbit coupling, as our own script fitted them to its levels and r²SCAN's", "program": "The DFT code and BoltzTraP2 26.3.1", "known_error": "In our only tests with gaps over 1 eV in r²SCAN, on three oxides and TiCoSb, whose gaps reach 2.2 eV, it fell short of all 14 measured coefficients, typically by a third."}, "notes": ["BoltzTraP2 interpolated the bands from 179 k-points that symmetry leaves distinct, and misses further points near the edges by about 1 meV.", "Each mass is that of one parabolic band with as many holes and the same conductivity or Seebeck coefficient.", "The values without an axis are for grains of all orientations side by side.", "While one sign of carrier conducts, the coefficient depends on how the relaxation time changes with energy, and not on its length. The second set of values has scattering in proportion to the density of states, which in doped crystals missed measurements by more, nearly always falling short, and sometimes had the wrong sign.", "Doping only moves the Fermi level in the static crystal's bands, which is crude at 10²¹ per cm³. Phonon drag and polarons are left out, and whether the crystal can be so doped or so heated isn't calculated.", "The remaining notes are on the crystal's structure and ground state.", "The gap in r²SCAN is typically 20 to 30% too narrow, by our tests."], "values": {"net_doping_per_cm3": [1e+18, 1e+19, 1e+20, 1e+21], "seebeck_coefficient_microvolt_per_K": {"300 K": [413, 238, 150, 88], "600 K": [635, 442, 273, 135], "900 K": [729, 531, 340, 166]}, "seebeck_coefficient_with_scattering_by_density_of_states_microvolt_per_K": {"300 K": [303, 123, 18, 12], "600 K": [452, 258, 94, 28], "900 K": [557, 360, 176, 55]}, "seebeck_coefficient_by_axis_microvolt_per_K": {"a": {"300 K": [434, 258, 158, 90], "600 K": [650, 455, 282, 138], "900 K": [736, 539, 346, 169]}, "c": {"300 K": [388, 213, 137, 83], "600 K": [610, 418, 257, 129], "900 K": [714, 517, 328, 159]}}, "conductivity_over_relaxation_time_1e18_per_ohm_m_s": {"300 K": [0.062, 0.58, 4.7, 36], "600 K": [0.043, 0.43, 3.9, 31], "900 K": [0.032, 0.32, 3.1, 26]}, "conductivity_over_relaxation_time_by_axis_1e18_per_ohm_m_s": {"a": {"300 K": [0.05, 0.49, 4.5, 37], "600 K": [0.041, 0.4, 3.9, 32], "900 K": [0.032, 0.32, 3.1, 27]}, "c": {"300 K": [0.087, 0.77, 5.1, 36], "600 K": [0.048, 0.47, 4.1, 30], "900 K": [0.033, 0.33, 3.1, 25]}}, "fermi_level_below_the_valence_band_top_eV": {"300 K": [-0.05, 0.02, 0.11, 0.24], "600 K": [-0.2, -0.08, 0.05, 0.21], "900 K": [-0.4, -0.22, -0.04, 0.17]}, "conductivity_mass_in_electron_masses": {"300 K": [0.45, 0.48, 0.6, 0.77], "600 K": [0.65, 0.66, 0.71, 0.9], "900 K": [0.87, 0.88, 0.9, 1.1]}, "seebeck_mass_in_electron_masses": {"300 K": [0.53, 0.62, 1.3, 3.1], "600 K": [1.5, 1.6, 1.9, 2.6], "900 K": [2.1, 2.1, 2.2, 2.4]}, "highest_power_factor_over_relaxation_time_1e10_W_per_m_K2_s": {"300 K": 28, "600 K": 58, "900 K": 72}, "doping_at_that_power_factor_per_cm3": {"300 K": 9e+20, "600 K": 9e+20, "900 K": 9e+20}, "seebeck_coefficient_at_that_power_factor_microvolt_per_K": {"300 K": 92, "600 K": 144, "900 K": 172}, "with_a_coefficient_of_at_least_100_microvolt_per_K": {"highest_power_factor_over_relaxation_time_1e10_W_per_m_K2_s": {"300 K": 28}, "doping_at_that_power_factor_per_cm3": {"300 K": 7e+20}, "seebeck_coefficient_at_that_power_factor_microvolt_per_K": {"300 K": 100}}, "gap_of_these_bands_eV": 2.0}, "structure": {"cell": {"a": 5.696, "c": 10.476}, "sites": [["Cd", "4a", 0, 0, 0], ["Si", "4b", 0, 0, 0.5], ["P", "8d", 0.2963, 0.25, 0.125]], "relaxed_in": "r²SCAN", "starting_structure": "a calculated one from the Open Quantum Materials Database"}, "ground_state": {"method": "r²SCAN", "program": "dft", "energy_above_hull_meV_per_atom": 0, "magnetic_order": "none"}, "notes_on_the_results": {"notes": ["The bands are r²SCAN's, corrected by a fit to HSE06's own levels at 54 k-points. Near the edges the fit misses a point that is left out of it by about 2 meV, on average.", "The bands have a gap of 2.00 eV, against a gap of 1.60 eV in r²SCAN with spin–orbit coupling.", "Within 0.3 eV of their top, the valence bands have maxima at Γ (one valley), at a point near k = (0.61, 0, 0) (4 valleys, with one spin, 0.18 eV lower), at a point near k = (0.6, 0, 0.01) (4 valleys, with one spin, 0.21 eV lower) and at Γ (one valley, 0.26 eV lower). Here k is in the reciprocal axes of the conventional cell. Valleys with a barrier of under 15 meV between them count as one. Where the coupling parts the spins, a valley that is named for a point may lie beside it.", "The highest power factor is sought among the dopings of 10¹⁷ to 10²¹ per cm³ that give the coefficient the carriers' own sign, and leave the Fermi level within 0.5 eV of the gap. At 300 K its coefficient is under 100 μV/K in size, so the carriers' own conduction of heat would leave a poor thermoelectric."]}, "run_times": {"this_property": ["r²SCAN+SOC single point with band energies, 3 runs (8 atoms, 75 k-points): from 10 s (bands at 30 k-points) to 31 s (bands at 95 k-points) on 16 vCPUs, summing to 61 s.", "r²SCAN+SOC single point with band energies, 2 runs (8 atoms, 75 k-points): 15 s (bands at 3 k-points) and 29 s (bands at 8 k-points) on 4 vCPUs (AMD EPYC).", "Gaussian-process model of a hybrid's correction to the bands, 3 runs: 1 to 2 s each on 4 vCPUs (AMD EPYC), summing to 5 s.", "HSE06+SOC single point with band energies, 2 runs (8 atoms, 32 k-points, light settings): 4.0 min (bands at 20 k-points) and 8.1 min (bands at 26 k-points) on 16 vCPUs (AMD EPYC).", "BoltzTraP2, band interpolation and Boltzmann transport (8 atoms, 16 bands, 179 irreducible k-points): 12 s on 4 vCPUs (AMD EPYC).", "BoltzTraP2, band interpolation and search for valleys (8 atoms, 16 bands, 179 irreducible k-points): 10 s on 4 vCPUs (AMD EPYC).", "Together these used 3.6 vCPU-hours."]}}